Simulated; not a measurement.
{"formula": "Ac2MgGeO6", "space_group": "P4/mmm", "property": "Bader charges", "method": {"name": "r²SCAN, with Bader's analysis of the density", "program": "our DFT code", "known_error": "In our tests on over 100 crystals, our DFT code's and VASP's mean charges of an element differed by 0.01 e in the median, and by about 0.3 e at most, in perchlorates, where our DFT code's match a calculation with all the electrons."}, "notes": ["Sites are numbered by element in the order of the structure's list, and are given only where an element's atoms differ by 0.05 e or more.", "A Bader charge is not an oxidation state: in a salt it's usually smaller, and in an alloy it also counts how the atoms share the space.", "Our own script averages the atoms' charges, and gives any maximum of the density on a bond between two like atoms of a non-metal or metalloid to those atoms.", "The values leave out spin–orbit coupling.", "The remaining notes are on the crystal's structure and ground state.", "The gap in r²SCAN is typically 20 to 30% too narrow, by our tests."], "caution": "The crystal's structure or ground state is in some doubt; see the notes after the results.", "structure": {"cell": {"a": 5.556, "c": 3.98}, "sites": [["Mg", "1a", 0, 0, 0], ["Ac", "2e", 0, 0.5, 0.5], ["Ge", "1c", 0.5, 0.5, 0], ["O", "1b", 0, 0, 0.5], ["O", "1d", 0.5, 0.5, 0.5], ["O", "4j", 0.2638, 0.2638, 0]], "relaxed_in": "r²SCAN", "starting_structure": "a calculated one from the Alexandria database"}, "values": {"mean_charges_e": {"Mg": 1.75, "Ac": 2.28, "Ge": 2.51, "O": -1.47}, "charges_of_unlike_sites_e": {"O1": -1.56, "O2": -1.43, "O3": -1.46}, "mean_basin_volumes_Å3": {"Mg": 4.3, "Ac": 19.8, "Ge": 5.9, "O": 12.2}}, "ground_state": {"method": "r²SCAN", "program": "our DFT code", "energy_above_hull_meV_per_atom": 32, "magnetic_order": "none"}, "notes_on_the_results": {"notes": ["The remaining notes are on the crystal's structure and ground state.", "The crystal lies 32 meV per atom above another structure of this formula, one from our own calculations in space group Fm-3m."]}, "run_times": {"this_property": ["Our DFT code, r²SCAN single point with Bader charges (10 atoms, 300 k-points): 24 s on 4 vCPUs (Intel Xeon)."]}}